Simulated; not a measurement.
{"formula": "C2H18CoN2O12S2", "space_group": "P-1", "property": "band gap", "method": {"name": "HSE06, without phonons or spin–orbit coupling", "program": "dft", "known_error": "In our tests on 44 magnetic insulators of 3d metals, HSE06 missed the measured gap, mostly an edge of absorption, by 0.7 eV on average, and was usually too wide."}, "notes": ["The least direct gap is taken within one spin.", "Excitations within a partly filled d shell can absorb light far below this gap.", "Coordinates of k are in the reciprocal axes of the conventional cell.", "The remaining notes are on the crystal's structure and ground state.", "r²SCAN+U+rVV10 can choose the wrong magnetic order, or give one to a crystal that really has none."], "caution": "The crystal's structure or ground state is in some doubt; see the notes after the results.", "structure": {"cell": {"a": 6.762, "b": 6.949, "c": 7.18, "alpha": 75.03, "beta": 71.01, "gamma": 79.16}, "sites": [["N", "2i", 0.3173, 0.4927, 0.7602], ["H", "2i", 0.0455, 0.7551, 0.3485], ["H", "2i", 0.1641, 0.6253, 0.1867], ["H", "2i", 0.1964, 0.5934, 0.7204], ["H", "2i", 0.2461, 0.9562, 0.6277], ["H", "2i", 0.2543, 0.3755, 0.8752], ["H", "2i", 0.365, 0.3318, 0.5373], ["H", "2i", 0.4032, 0.9461, 0.7466], ["H", "2i", 0.4028, 0.5632, 0.8125], ["H", "2i", 0.4175, 0.6912, 0.3695], ["Co", "1a", 0, 0, 0], ["C", "2i", 0.4569, 0.4136, 0.584], ["S", "2i", 0.2054, 0.2181, 0.2537], ["O", "2i", 0.0036, 0.7419, 0.6026], ["O", "2i", 0.0687, 0.7483, 0.2079], ["O", "2i", 0.1758, 0.1767, 0.0707], ["O", "2i", 0.2583, 0.9231, 0.7648], ["O", "2i", 0.3206, 0.3973, 0.1855], ["O", "2i", 0.3282, 0.0449, 0.3489]], "relaxed_in": "r²SCAN+U+rVV10 (U = 2.3 eV on Co)", "starting_structure": "a measured one from the Crystallography Open Database"}, "values": {"band_gap_eV": 5.04, "gap_type": "indirect, but nearly direct", "valence_top_at": "zone-boundary point k = (0, 0.5, 0)", "conduction_bottom_at": "zone-boundary point k = (0.5, 0, 0.5)", "least_direct_gap_eV": 5.06, "least_direct_gap_at": "zone-boundary point k = (0, 0.5, 0)", "sizes_of_the_largest_moments_within_atomic_spheres_μB": {"Co": 2.66}}, "ground_state": {"method": "r²SCAN+U+rVV10", "program": "dft", "energy_above_hull_meV_per_atom": 50, "band_gap_eV": 3.87, "magnetic_order": "ferromagnetic", "kind_of_order_is_decided_in_this_method": false}, "notes_on_the_results": {"notes": ["Both edges belong to the minority spin.", "The remaining notes are on the crystal's structure and ground state.", "The magnetic order is undecided, since the lowest states are too close to rank with confidence."]}, "run_times": {"this_property": ["HSE06 single point with band energies (37 atoms, 3×3×3 k-mesh, bands at 7 k-points, spin-polarised): 66 s on 16 vCPUs (AMD EPYC)."]}}